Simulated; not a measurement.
{"formula": "La3SeS2", "space_group": "P-3m1", "property": "electric field gradients and quadrupole couplings", "method": {"name": "r²SCAN+rVV10", "program": "dft", "known_error": "In our tests on 74 crystals, 83 quadrupole couplings of various elements lay typically 10% from the measured ones, and within 25% four times in five, though small ones can be far off."}, "notes": ["The gradients are for atoms at rest. Vzz is the tensor's principal value of largest size. A coupling is the size of eQVzz/h, for the isotope's tabulated quadrupole moment Q (Stone, IAEA, INDC(NDS)-0833, 2021). A site's number counts its element's sites in the structure's order."], "caution": "Some of these results are doubtful; see the notes after them.", "structure": {"cell": {"a": 4.202, "c": 10.265}, "sites": [["La", "1a", 0, 0, 0], ["La", "2d", "1/3", "2/3", 0.3214], ["Se", "1b", 0, 0, 0.5], ["S", "2d", "1/3", "2/3", 0.8377]], "relaxed_in": "r²SCAN+rVV10", "starting_structure": "a calculated one from the Open Quantum Materials Database"}, "values": {"sites": {"La1": {"Vzz_1e21_V_per_m2": 1.21, "asymmetry": 0.0, "Vzz_axis": "along c", "isotope": "139La", "quadrupole_coupling_size_MHz": 6.02, "highest_NQR_line_MHz": 1.29}, "La2": {"Vzz_1e21_V_per_m2": -0.06, "asymmetry": 0.0, "Vzz_axis": "along c", "isotope": "139La", "quadrupole_coupling_size_MHz": 0.286, "highest_NQR_line_MHz": 0.061}, "Se": {"Vzz_1e21_V_per_m2": 0.54, "asymmetry": 0.0}, "S": {"Vzz_1e21_V_per_m2": -0.13, "asymmetry": 0.0, "isotope": "33S", "quadrupole_coupling_size_MHz": 0.226, "highest_NQR_line_MHz": 0.113}}}, "ground_state": {"method": "r²SCAN+rVV10", "program": "dft", "energy_above_hull_meV_per_atom": 3, "magnetic_order": "none"}, "notes_on_the_results": {"notes": ["At La2, a coarser mesh of k-points changes the gradient by 22%.", "At Se and S, a coarser mesh of k-points may change the gradient by up to a quarter, or by 0.04 × 10²¹ V/m² where it is small."]}, "run_times": {"this_property": ["r²SCAN+rVV10 single point with electric field gradients, 2 runs (6 atoms): 7 s (1,125 k-points) and 10 s (2,904 k-points) on 16 vCPUs (AMD EPYC)."]}}